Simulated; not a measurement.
{"formula": "Zn2In2S5", "space_group": "R3m", "property": "surface energy and band edges", "of": {"face": "(1 0 -1 4)", "terminations": ["In, with 2 S at 0.74 Å beneath it as cut", "Zn, with S at 0.41 Å beneath it as cut"]}, "method": {"name": "r²SCAN+rVV10 on a slab", "program": "dft"}, "notes": ["The cut breaks 6.5 In–S (2.45 to 2.68 Å) and 3.3 Zn–S (2.32 to 2.39 Å) bonds per nm², for the two new faces together.", "The slab's two sides differ, so its energy and stress are their means, and any pair of numbers is in the order of the terminations.", "The slab is bare and stoichiometric. A learned potential (PET-OMat) chose its cut."], "caution": "Some of these results are doubtful; see the notes after them.", "values": {"mean_surface_energy_J_per_m2": null, "ionisation_energy_eV": null, "electron_affinity_eV": null}, "structure": {"cell": {"a": 3.864, "c": 45.492}, "sites": [["Zn", "3a", 0, 0, 0], ["Zn", "3a", 0, 0, 0.1691], ["In", "3a", 0, 0, 0.407], ["In", "3a", 0, 0, 0.585], ["S", "3a", 0, 0, 0.0961], ["S", "3a", 0, 0, 0.2233], ["S", "3a", 0, 0, 0.3522], ["S", "3a", 0, 0, 0.4886], ["S", "3a", 0, 0, 0.951]], "relaxed_in": "r²SCAN+rVV10", "starting_structure": "a calculated one from the Materials Project", "slab": {"atoms": 108, "thickness_A": 19.3, "surface_cell": {"a": 7.73, "b": 15.81, "gamma": 90.0}}}, "ground_state": {"method": "r²SCAN+rVV10", "program": "dft", "energy_above_hull_meV_per_atom": 86, "magnetic_order": "none"}, "notes_on_the_results": {"notes": ["As cut, the slab seems to have an electric field inside, from a polar cut or from charge that passes between its sides, and it wasn't relaxed. Another termination of this face needn't have one. Such a field tilts a slab's levels, and makes its energy depend on its thickness. So its figures are unreliable, and none is given as a value.", "The remaining notes are on the crystal's structure and ground state.", "In r²SCAN+rVV10, a gap as narrow as this crystal's is often half the real one, or less."], "on_the_method": {"known_error": "None applies, since it gives no value."}}, "run_times": {"this_property": ["The learned potential PET-OMat, first guess at the structure, which DFT may not use (9 atoms): 9 s on 4 vCPUs (AMD EPYC).", "The learned potential PET-OMat, screening and relaxations of candidate slabs, 5 runs (at most 128 atoms): from 82 s (1 face) to 7.3 min (14 faces) on 16 vCPUs (AMD EPYC), summing to 15 min.", "r²SCAN+rVV10 single point, 3 runs: from 15 s (9 atoms, 192 k-points) to 19 s (9 atoms, 176 k-points) on 4 vCPUs (AMD EPYC), summing to 53 s.", "r²SCAN+rVV10 single point, 26 runs: from 13 s (9 atoms, 208 k-points) to 8.6 min (108 atoms, 28 k-points, cell with vacuum) on 16 vCPUs (AMD EPYC), summing to 50 min.", "r²SCAN+rVV10 relaxation in a fixed cell (36 atoms, 12 k-points, cell with vacuum, 16 steps): 1.8 min on 16 vCPUs (AMD EPYC).", "r²SCAN+rVV10 single point with band energies, 2 runs (9 atoms, bands at 1 k-point): 7 s (121 k-points) and 8 s (100 k-points) on 4 vCPUs (AMD EPYC).", "HSE06 single point with band energies (9 atoms, 100 k-points, bands at 1 k-point): 31 s on 16 vCPUs (Intel Xeon).", "Together these used 18 vCPU-hours.", "These runs were for 7 cuts of its faces together."]}}